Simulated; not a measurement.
{"conductor": "ZrN (rock salt)", "space_group": "Fm-3m (225)", "shape": "a free-standing wire along [100]", "atoms_in_the_bare_cut's_repeat": "Zr6N6", "nominal_diameter_nm_at_r²SCAN's_lattice": 0.63, "series": ["The wires of ZrN (rock salt) along [100]"], "about": "The ballistic conductance counts the channels that are open along the current, with the atoms at rest. It's the most that this perfect periodic structure could pass, with ideal contacts, and isn't a resistivity: a real line conducts far less once it's longer than a mean free path, and roughness can scatter its surface's states most.", "method": "Plane-wave PAW DFT in VASP, in r²SCAN, PBEsol, RPBE and PBEsol+SOC, at 450 eV, with the datasets N and Zr_sv, about 11 Å of vacuum and no dipole correction. The structure is r²SCAN's, and in PBEsol and RPBE it's scaled evenly to that method's own bulk volume, without being relaxed again. PBEsol+SOC adds spin–orbit coupling to PBEsol's converged potential, without further self-consistency. The self-consistent run, which gives the work function, has a Gaussian smearing of 0.06 eV, and k-points that span 60 Å or more. In its fixed potential we took the bands and their slopes at 62 k-points in r²SCAN, on a mesh that is 7 times as fine near the Fermi level. Our own script then continued each level linearly across its cell of that mesh, found the chemical potential at 300 K, and averaged the number of open channels over the electrons' energies. The bulk's values are calculated likewise, along the same direction. The nominal diameter and cross-section are those of a cylinder that holds the conductor's atoms at the bulk's mean volume for an atom. The excess energy is at 0 K, over as much of the bulk crystal as its atoms make. 1 fΩ m² is 10⁻¹⁵ Ω m², and one quantum is 77.5 µS.", "structure_found_by": "Of the round cuts of about this diameter through the crystal, we took the one that breaks the fewest bonds for its girth and keeps near the formula, by a count of bonds and not by DFT. It keeps r²SCAN's bulk lattice along its axis, in the shortest repeat. PBEsol relaxed all its atoms, both as cut and from a shaken start with no symmetry. The shaken one ended 0.017 eV lower, and r²SCAN then relaxed that. Longer repeats and other packings weren't searched, so it needn't be the lowest form, and a real wire might reconstruct or break up. r²SCAN's relaxation has 0.1 eV of smearing, and k-points that span 80 Å or more. With those it also tried a start with parallel moments and one with mixed signs. No moment of 0.1 μB stayed that lowers the cell by 3 meV, so the final runs start with no spin. r²SCAN was also searched again with its final run's settings, from parallel and mixed moments, and the lowest settled state is taken if it's over 3 meV lower, in that method alone and with no further relaxation.", "tests": "Our sums gave free electrons' exact conductance within 1% in one, two and three dimensions, but they can miscount at a node or a small gap, usually upwards, unless the mesh there is very fine. Several metals' bulk conductances are within about 1% of those that a second code, our DFT code, gave by another method, and CoSi's and CuAl2's within 3%. A finer mesh moved most tested bulks' by at most about 1%. In six wires, of Cu, Ru, Mo, NiAl, CoSi and NbAs, a cutoff of 600 eV, 5 Å more vacuum or denser k-points in the self-consistent run moved r²SCAN's conductance by at most 1.3%, its excess energy by 0.2% and its work function by 0.09 eV (2%). Two other settings matter more. ", "lab_check": "The conductance hasn't been checked against measurements. The work functions missed our check, on 24 clean faces of ten elements, in films of 1.5 nm or more, against Derry, Kern and Worth's recommended values (as arXiv:1902.07811 quotes them). On average r²SCAN's were 0.28 eV (5.9%) off, PBEsol's 0.20 eV (4.2%) and RPBE's 0.41 eV (8.7%), mostly too low, where our mark was 5%. Their changes between faces were 38 to 43% off, against a mark of 35%, though about 89% had the right sign.", "results": {"r²SCAN": {"ballistic_conductance_along": {"[100]": {"in_quanta_of_2e2_over_h": 4.0, "per_area_of_the_cross_section_per_fOhm_m2": 0.983, "the_bulk's_per_fOhm_m2": 1.05, "over_the_bulk's": 0.937, "quanta_with_the_chemical_potential_shifted_by_eV": {"-0.2": 3.19, "-0.1": 3.92, "+0.1": 3.97, "+0.2": 3.95}, "conductivity_over_the_bulk's_if_all_states_had_one_lifetime": 0.735}}, "density_of_states_at_the_chemical_potential_per_eV_and_atom_of_the_conductor": 0.352, "the_bulk's_density_of_states": 0.323, "work_function_eV": 2.47, "excess_energy_eV_per_atom": 0.952, "excess_energy_per_nominal_surface_J_m2": 2.01}, "PBEsol": {"lengths_scaled_by": 0.9931, "ballistic_conductance_along": {"[100]": {"in_quanta_of_2e2_over_h": 4.0, "per_area_of_the_cross_section_per_fOhm_m2": 0.997, "the_bulk's_per_fOhm_m2": 1.06, "over_the_bulk's": 0.941, "quanta_with_the_chemical_potential_shifted_by_eV": {"-0.2": 3.11, "-0.1": 3.81, "+0.1": 4.05, "+0.2": 4.77}, "conductivity_over_the_bulk's_if_all_states_had_one_lifetime": 0.719}}, "density_of_states_at_the_chemical_potential_per_eV_and_atom_of_the_conductor": 0.375, "the_bulk's_density_of_states": 0.324, "work_function_eV": 2.59, "excess_energy_eV_per_atom": 0.974, "excess_energy_per_nominal_surface_J_m2": 2.08}, "RPBE": {"lengths_scaled_by": 1.0071, "ballistic_conductance_along": {"[100]": {"in_quanta_of_2e2_over_h": 3.99, "per_area_of_the_cross_section_per_fOhm_m2": 0.969, "the_bulk's_per_fOhm_m2": 1.03, "over_the_bulk's": 0.94, "quanta_with_the_chemical_potential_shifted_by_eV": {"-0.2": 3.09, "-0.1": 3.81, "+0.1": 4.04, "+0.2": 4.74}, "conductivity_over_the_bulk's_if_all_states_had_one_lifetime": 0.722}}, "density_of_states_at_the_chemical_potential_per_eV_and_atom_of_the_conductor": 0.387, "the_bulk's_density_of_states": 0.344, "work_function_eV": 2.44, "excess_energy_eV_per_atom": 0.749, "excess_energy_per_nominal_surface_J_m2": 1.56}, "PBEsol+SOC": {"lengths_scaled_by": 0.9931, "ballistic_conductance_along": {"[100]": {"in_quanta_of_2e2_over_h": 3.99, "per_area_of_the_cross_section_per_fOhm_m2": 0.996, "the_bulk's_per_fOhm_m2": 1.05, "over_the_bulk's": 0.947, "quanta_with_the_chemical_potential_shifted_by_eV": {"-0.2": 3.11, "-0.1": 3.81, "+0.1": 4.06, "+0.2": 4.79}, "conductivity_over_the_bulk's_if_all_states_had_one_lifetime": 0.72}}, "density_of_states_at_the_chemical_potential_per_eV_and_atom_of_the_conductor": 0.375, "the_bulk's_density_of_states": 0.324}}, "agreement_on_the_conductance_per_area": {"[100]": {"range_across_methods_as_percent_of_their_mean": 3, "it_is": "below the bulk's in every method"}}, "inside_the_wire": {"about": "In r²SCAN. The shares of the conductance along [100] weigh each state by its projections on the atoms' spheres, which favour d orbitals.", "a_bond_joins_atoms_of_the_ideal_cut_within_A": 2.75, "percent_of_the_bulk's_bonds_lost": 28, "mean_change_in_a_bond's_length_percent": -2.1, "widest_distance_across_between_nuclei_A": 5.0, "percent_of_atoms_that_lost_a_bond": 100, "percent_of_the_conductance_on_those": 100}, "structure_in_r²SCAN": {"repeat_A": [[4.5823, 0.0, 0.0]], "currents'_directions": {"[100]": [1.0, 0.0, 0.0]}, "atoms_A": [["Zr", 0.001, 3.192, 6.117], ["N", 2.292, 3.028, 5.955], ["Zr", 2.292, 4.737, 7.662], ["N", 0.001, 4.886, 7.812], ["Zr", 2.292, 4.79, 4.759], ["Zr", 2.292, 1.833, 7.715], ["N", 0.001, 4.925, 4.693], ["N", 0.001, 1.768, 7.851], ["Zr", 0.001, 3.292, 9.205], ["N", 2.293, 3.133, 9.353], ["Zr", 0.001, 6.279, 6.218], ["N", 2.292, 6.429, 6.058]]}, "run_times": ["r²SCAN relaxation of a bulk crystal, in VASP, 2 runs (2 atoms): 19 to 39 s each on 16 vCPUs (AMD EPYC, Intel Xeon).", "r²SCAN bands of a bulk crystal, in VASP (2 atoms): 324 s on 16 vCPUs (Intel Xeon).", "PBEsol relaxation of a bulk crystal, in VASP, 2 runs (2 atoms): 15 to 22 s each on 16 vCPUs (AMD EPYC).", "PBEsol bands of a bulk crystal, in VASP (2 atoms): 155 s on 16 vCPUs (AMD EPYC).", "RPBE relaxation of a bulk crystal, in VASP, 2 runs (2 atoms): 8 to 14 s each on 16 vCPUs (AMD EPYC, Intel Xeon).", "RPBE bands of a bulk crystal, in VASP (2 atoms): 183 s on 16 vCPUs (Intel Xeon).", "PBEsol bands with spin–orbit coupling of a bulk crystal, in VASP (2 atoms): 1,030 s on 16 vCPUs (AMD EPYC).", "PBEsol relaxation of a wire, in VASP, 2 runs (12 atoms): 142 to 166 s each on 32 vCPUs (AMD EPYC, Intel Xeon).", "r²SCAN relaxation of a wire, in VASP (12 atoms): 332 s on 32 vCPUs (AMD EPYC).", "r²SCAN single point of a wire, in VASP, 4 runs (12 atoms): 191 to 306 s each on 32 vCPUs (AMD EPYC, Intel Xeon).", "r²SCAN bands of a wire, in VASP (12 atoms): 510 s on 32 vCPUs (AMD EPYC).", "r²SCAN single point of a bulk crystal, in VASP (2 atoms): 51 s on 16 vCPUs (AMD EPYC).", "PBEsol bands of a wire, in VASP (12 atoms): 192 s on 32 vCPUs (AMD EPYC).", "PBEsol single point of a bulk crystal, in VASP (2 atoms): 50 s on 16 vCPUs (AMD EPYC).", "RPBE bands of a wire, in VASP (12 atoms): 257 s on 32 vCPUs (AMD EPYC).", "RPBE single point of a bulk crystal, in VASP (2 atoms): 72 s on 16 vCPUs (AMD EPYC).", "PBEsol bands with spin–orbit coupling of a wire, in VASP (12 atoms): 1,049 s on 32 vCPUs (AMD EPYC)."]}